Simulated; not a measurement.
{"formula": "C12H44Cl6N6O4", "space_group": "P-1", "property": "refractive index and optical absorption", "method": {"name": "r²SCAN+rVV10 by independent particles, moved to HSE06's gap, without excitons, local fields, phonons or spin–orbit coupling", "program": "dft", "known_error": "In our tests on three crystals of molecules or rare-gas atoms the refractive index was 6 to 9% too high, partly because their relaxed cells are denser than the measured ones."}, "notes": ["The onsets rest on HSE06's gap, which is too narrow in such crystals, and leave out excitons, which lower a real edge and so take back much of that error, or reverse it. In our two tests, that gap lay 0.3 and 0.4 eV above the measured edge of absorption.", "The remaining notes are on the crystal's structure and ground state.", "In a crystal of molecules, the gap in r²SCAN+rVV10 was typically 35 to 45% narrower than by G₀W₀ in our tests."], "values": {"refractive_index_at_long_wavelengths": 1.61, "electronic_permittivity": 2.58, "refractive_index_at_589_nm": 1.62, "refractive_index_at_589_nm_by_polarisation": {"at 42° from c": 1.61, "at 42° from b": 1.62, "at 39° from a": 1.63}, "birefringence_at_long_wavelengths": 0.025, "birefringence_at_589_nm": 0.026, "abbe_number": 59, "onset_of_direct_absorption_at_1_per_μm_eV": 6.85, "onset_above_band_gap_eV": 0.12, "onset_of_direct_absorption_at_10_per_μm_eV": 7.34, "direct_absorption_at_589_nm_per_μm": 0, "efficiency_of_an_ideal_solar_cell_0.5_μm_thick_by_direct_absorption_percent": 0.0}, "structure": {"cell": {"a": 7.245, "b": 8.008, "c": 11.221, "alpha": 87.73, "beta": 77.83, "gamma": 88.61}, "sites": [["C", "2i", 0.0788, 0.1666, 0.2517], ["C", "2i", 0.1098, 0.7679, 0.7699], ["C", "2i", 0.1672, 0.6114, 0.5731], ["C", "2i", 0.2993, 0.7445, 0.5051], ["C", "2i", 0.3245, 0.9453, 0.1884], ["C", "2i", 0.3705, 0.9132, 0.3124], ["H", "2i", 0.0204, 0.3032, 0.8655], ["H", "2i", 0.0285, 0.9177, 0.2339], ["H", "2i", 0.0235, 0.6345, 0.5598], ["H", "2i", 0.0762, 0.1448, 0.3487], ["H", "2i", 0.0691, 0.5142, 0.7503], ["H", "2i", 0.1034, 0.7394, 0.8666], ["H", "2i", 0.1156, 0.0217, 0.1006], ["H", "2i", 0.1177, 0.7891, 0.3873], ["H", "2i", 0.1603, 0.5843, 0.0999], ["H", "2i", 0.1917, 0.2534, 0.2143], ["H", "2i", 0.2214, 0.8582, 0.7384], ["H", "2i", 0.2123, 0.4863, 0.5424], ["H", "2i", 0.2723, 0.8655, 0.5475], ["H", "2i", 0.2975, 0.5746, 0.719], ["H", "2i", 0.2719, 0.3859, 0.9583], ["H", "2i", 0.3029, 0.66, 0.3325], ["H", "2i", 0.3458, 0.833, 0.1352], ["H", "2i", 0.3403, 0.0214, 0.3701], ["H", "2i", 0.4032, 0.5337, 0.9113], ["H", "2i", 0.4173, 0.0414, 0.1389], ["H", "2i", 0.4477, 0.7097, 0.4979], ["H", "2i", 0.4793, 0.1184, 0.7004], ["O", "2i", 0.0713, 0.6306, 0.1702], ["O", "2i", 0.2851, 0.5058, 0.9671], ["N", "2i", 0.1263, 0.005, 0.1916], ["N", "2i", 0.1622, 0.6084, 0.7064], ["N", "2i", 0.2635, 0.7696, 0.3799], ["Cl", "2i", 0.1665, 0.1628, 0.5849], ["Cl", "2i", 0.2154, 0.1319, 0.9268], ["Cl", "2i", 0.423, 0.4318, 0.282]], "relaxed_in": "r²SCAN+rVV10", "starting_structure": "a measured one from the Crystallography Open Database"}, "ground_state": {"method": "r²SCAN+rVV10", "program": "dft", "energy_above_hull_meV_per_atom": 110, "magnetic_order": "none"}, "notes_on_the_results": {"notes": ["Every transition is moved up by 0.97 eV, which makes the least direct gap 6.83 eV, as in HSE06. The band gap in HSE06 is 6.73 eV, and without phonons nothing is absorbed between the two.", "The transition across r²SCAN+rVV10's least direct gap, at Γ, is weak: its Kane energy 2|p|²/m is 0.67 eV, as a mean over polarisations. The first transition at that point whose mean Kane energy is 1 eV or more lies 1.10 eV higher.", "Some polarisation reaches 1 per μm at 6.83 eV, and at 7.11 eV all of them do, a spread of 0.28 eV. The first polarisation lies at 12° from c and the last at 45° from b, 86° apart."]}, "run_times": {"this_property": ["HSE06 single point with band energies (72 atoms, 12 k-points, bands at 6 k-points): 34 s on 32 vCPUs (Intel Xeon).", "r²SCAN+rVV10 single point with independent-particle optics (72 atoms, 30 k-points, 266 bands, k·p interpolation between the k-points): 61 s on 16 vCPUs (Intel Xeon).", "r²SCAN+rVV10 single point with independent-particle optics (72 atoms, 30 k-points, 1 k-point for the optics, 120 empty bands): 31 s on 16 vCPUs (AMD EPYC).", "Together these used 43 vCPU-minutes."]}}